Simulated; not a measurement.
{"material": "SrSn3", "space_group": "R-3m (166)", "method": "Plane-wave PAW DFT in our DFT code, on a perfect, fully ordered crystal, which may really be disordered, or stable only at another pressure or temperature. The main method, r²SCAN, relaxed it at 0 K within its space group, and searched its primitive cell for a lower electronic or magnetic state. Its Fermi surface is in r²SCAN, PBEsol, LAK (the meta-GGA of Lebeda, Aschebrock and Kümmel), HSE06 and r²SCAN with spin–orbit coupling, all from that structure and any moments, with no further search. Spin–orbit coupling is left out unless it's named. The interpolated bands were cut into sheets at a row of energies, for a thermal mean at 295 K, and Chambers's formula was summed over the electrons' semiclassical orbits on them, without magnetic breakdown. Except in any section on phonons, the scattering isn't calculated. Every state is assumed to have either the same mean free path λ or the same relaxation time, whose size then cancels from the weak-field Hall coefficient. In r²SCAN, PBEsol, LAK, HSE06 and r²SCAN with spin–orbit coupling the sheets are the program's coarser ones, since the run with the usual ones failed. The Hall tensors for assumed scattering in r²SCAN, PBEsol, LAK, HSE06 and r²SCAN with spin–orbit coupling, at 295 K, and any bands' parts of them, come instead from further runs, in which our own code summed the weak-field limit of Chambers's formula over the sheets' triangles, with no orbits. Those sheets were cut at the usual accuracy, though in r²SCAN, LAK and HSE06 without the program's optional refinement.", "definitions": "The Hall tensor R is that of E = (R B) × J, and is negative for electrons. Its mean is a third of its trace. The Hall density is 1/|eR|, from that mean, and counts the carriers only for a single round pocket. ρλ is the resistivity times an equal path, and its mean is that of the mean conductivity. The Hall mobility is the size of the mean R over the mean resistivity, so in an anisotropic metal it mixes directions. It's left out where the anisotropy is extreme, or puts it above the mobility for every choice of axes. The ballistic conductance is per area of the named plane. x lies along a, y in the plane of a and b, and z at right angles to both.", "tests": "Our tests, as shares of a Hall tensor's largest component (or of 0.5e-10 m³/C, if that is more), for assumed scattering: in the main method, finer meshes and sheets moved about 4,000 metals' tensors at 0 K by a median 0.3%, about one in 100 by over 10%, and the worst by 56%. Our own sum over the triangles stands in for the orbits where the usual sheets failed, where ρλ differs over tenfold between directions, or where the tensors at 0 and 295 K lie very far apart. In PBEsol, VASP with BoltzTraP2 repeated 131 cells of up to 8 atoms within a median 2.5% for equal paths and 5% for equal times, though a tenth were over about 20% off, and the worst 73%. The finer settings moved the mean transverse magnetoresistance at 100 T nm by a median 0.3% of itself and up to 20%, where it's over 0.001%. HSE06's k-mesh is twice as coarse as the others', and neither it nor the phonons' meshes were tested.", "lab_check": "Our Hall coefficients missed their lab check, which was fixed beforehand for equal paths. In 15 nonmagnetic compounds at room temperature, two of them silicides and none an aluminide, the main method's differed from the measured ones by a median 59%, with one sign wrong, and 5 of 14 elements' signs were wrong too. For equal times the compounds' differed by 57%, with no sign wrong. With the phonons' own scattering they differed by 39%, with no sign wrong, in the 14 that gave a value. Most of the measurements are of films or were read off figures, and three doubtful ones were left out. Other studies of three of our worst misses, which we looked for only afterwards, differ from those used by up to tenfold and lie nearer to ours, so these figures may overstate our errors up to twofold.", "series": ["The Sn–Sr system: Hall coefficients"], "doubts": ["Some of these results are doubtful; see the notes after them."], "with_the_phonons'_scattering": "Its phonons weren't calculated, so its stability is unchecked too.", "Hall_coefficient_at_295_K_for_assumed_scattering_1e-10_m3_C": {"r²SCAN": {"equal_mean_free_paths": {"field along a": 7.65, "field along c": 5.47, "mean": 6.92}, "equal_relaxation_times": {"field along a": 7.64, "field along c": 6.26, "mean": 7.18}}, "PBEsol": {"equal_mean_free_paths": {"field along a": 5.22, "field along c": 7.15, "mean": 5.87}, "equal_relaxation_times": {"field along a": 6.08, "field along c": 7.74, "mean": 6.63}}, "LAK": {"equal_mean_free_paths": {"field along a": 8.9, "field along c": 5.08, "mean": 7.63}, "equal_relaxation_times": {"field along a": 8.89, "field along c": 5.56, "mean": 7.78}}, "HSE06": {"equal_mean_free_paths": {"field along a": 7.6, "field along c": 6.04, "mean": 7.08}, "equal_relaxation_times": {"field along a": 7.46, "field along c": 7.24, "mean": 7.39}}, "r²SCAN with spin–orbit coupling": {"equal_mean_free_paths": {"field along a": 6.45, "field along c": 4.19, "mean": 5.7}, "equal_relaxation_times": {"field along a": 8.86, "field along c": 7.2, "mean": 8.31}}}, "its_mean_for_equal_paths": {"sign": "All 5 methods with a value have it positive, though they share that assumption.", "range_across_methods_1e-10_m3_C": 1.93, "as_percent_of_their_mean_size": 29.0}, "from_that_mean": {"r²SCAN": {"sign": "as of holes", "Hall_density_1e22_per_cm3": 0.902, "Hall_density_per_atom": 0.268, "Hall_mobility_for_each_nm_of_path_cm2_V_s": 2.51}, "PBEsol": {"sign": "as of holes", "Hall_density_1e22_per_cm3": 1.06, "Hall_density_per_atom": 0.317, "Hall_mobility_for_each_nm_of_path_cm2_V_s": 2.23}, "LAK": {"sign": "as of holes", "Hall_density_1e22_per_cm3": 0.818, "Hall_density_per_atom": 0.243, "Hall_mobility_for_each_nm_of_path_cm2_V_s": 2.73}, "HSE06": {"sign": "as of holes", "Hall_density_1e22_per_cm3": 0.881, "Hall_density_per_atom": 0.262, "Hall_mobility_for_each_nm_of_path_cm2_V_s": 2.56}, "r²SCAN with spin–orbit coupling": {"sign": "as of holes", "Hall_density_1e22_per_cm3": 1.09, "Hall_density_per_atom": 0.326, "Hall_mobility_for_each_nm_of_path_cm2_V_s": 1.95}}, "by_band_in_r²SCAN_for_equal_paths": {"about": "The bands near the Fermi level, upwards in energy, but for those with next to no part. Two that a screw axis sticks together on a face of the zone count as one.", "bands": [{"percent_of_the_conductivity": 8.5, "part_of_the_mean_Hall_coefficient_1e-10_m3_C": 1.99}, {"percent_of_the_conductivity": 32.9, "part_of_the_mean_Hall_coefficient_1e-10_m3_C": 10.1}, {"percent_of_the_conductivity": 57.5, "part_of_the_mean_Hall_coefficient_1e-10_m3_C": -3.68}, {"percent_of_the_conductivity": 1.1, "part_of_the_mean_Hall_coefficient_1e-10_m3_C": -1.48}]}, "magnetoresistance": {"about": "The rise of the resistivity in a field, in % and to no finer than 0.001, for equal paths. It depends only on the field times the path. A mean is over fields and currents along x, y and z. These values have no lab check.", "transverse_mean": {"r²SCAN": {"100 T nm": 4.6, "1000 T nm": 78.0}, "PBEsol": {"100 T nm": 5.5, "1000 T nm": 86.0}, "LAK": {"100 T nm": 4.5, "1000 T nm": 78.0}, "HSE06": {"100 T nm": 4.3, "1000 T nm": 75.0}, "r²SCAN with spin–orbit coupling": {"100 T nm": 3.9, "1000 T nm": 75.0}}, "longitudinal_mean": {"r²SCAN": {"100 T nm": 2.3, "1000 T nm": 32.0}, "PBEsol": {"100 T nm": 2.8, "1000 T nm": 35.0}, "LAK": {"100 T nm": 2.4, "1000 T nm": 33.0}, "HSE06": {"100 T nm": 2.1, "1000 T nm": 30.0}, "r²SCAN with spin–orbit coupling": {"100 T nm": 1.8, "1000 T nm": 29.0}}, "in_r²SCAN_at_100_T_nm": {"field along x": {"current along x": 2.3, "current along y": 3.8, "current along z": 7.7}, "field along y": {"current along x": 3.8, "current along y": 2.3, "current along z": 7.7}, "field along z": {"current along x": 2.2, "current along y": 2.2, "current along z": 2.3}}}, "Fermi_surface": {"r²SCAN": {"rho_lambda_1e-16_ohm_m2": {"along a": 28.6, "along c": 25.7, "mean": 27.5}, "mean_speed_1e5_m_s": 6.31, "ballistic_conductance_1e15_S_m2": {"(0001)": 0.28, "(10-10)": 0.258, "(11-20)": 0.263, "(10-11)": 0.259}}, "PBEsol": {"rho_lambda_1e-16_ohm_m2": {"along a": 27.8, "along c": 23.7, "mean": 26.3}, "mean_speed_1e5_m_s": 5.76, "ballistic_conductance_1e15_S_m2": {"(0001)": 0.298, "(10-10)": 0.269, "(11-20)": 0.273, "(10-11)": 0.269}}, "LAK": {"rho_lambda_1e-16_ohm_m2": {"along a": 28.2, "along c": 27.4, "mean": 28.0}, "mean_speed_1e5_m_s": 6.38, "ballistic_conductance_1e15_S_m2": {"(0001)": 0.267, "(10-10)": 0.259, "(11-20)": 0.264, "(10-11)": 0.259}}, "HSE06": {"rho_lambda_1e-16_ohm_m2": {"along a": 28.7, "along c": 25.8, "mean": 27.7}, "mean_speed_1e5_m_s": 6.85, "ballistic_conductance_1e15_S_m2": {"(0001)": 0.278, "(10-10)": 0.257, "(11-20)": 0.262, "(10-11)": 0.258}}, "r²SCAN with spin–orbit coupling": {"rho_lambda_1e-16_ohm_m2": {"along a": 30.0, "along c": 27.9, "mean": 29.3}, "mean_speed_1e5_m_s": 5.89, "ballistic_conductance_1e15_S_m2": {"(0001)": 0.258, "(10-10)": 0.246, "(11-20)": 0.249, "(10-11)": 0.246}}}, "at_0_K": {"Hall_coefficient_1e-10_m3_C": {"r²SCAN": {"equal_mean_free_paths": {"field along a": 8.23, "field along c": 4.81, "mean": 7.09}, "equal_relaxation_times": {"field along a": 7.95, "field along c": 5.92, "mean": 7.27}}}, "largest_change_of_a_component_with_finer_meshes_and_sheets_in_r²SCAN": {"equal_mean_free_paths": {"1e-10_m3_C": 0.044, "percent_of_the_largest_component": 0.5}, "equal_relaxation_times": {"1e-10_m3_C": 0.022, "percent_of_the_largest_component": 0.3}}}, "copper_calculated_likewise": {"Hall_coefficient_at_295_K_1e-10_m3_C": {"with_the_phonons'_scattering": {"r²SCAN": -0.399, "PBEsol": -0.389, "RPBE": -0.477}, "equal_mean_free_paths": {"r²SCAN": -0.357, "PBEsol": -0.358, "LAK": -0.35, "HSE06": -0.375}, "equal_relaxation_times": {"r²SCAN": -0.452, "PBEsol": -0.453, "LAK": -0.444, "HSE06": -0.472}}, "transverse_magnetoresistance_at_100_T_nm_percent": {"r²SCAN": 0.027, "PBEsol": 0.027, "LAK": 0.027, "HSE06": 0.028}}, "structure_in_r²SCAN": {"conventional_cell": {"lengths_A": [6.9136, 6.9136, 34.5029], "angles_deg": [90.0, 90.0, 120.0]}, "primitive_vectors_A": [[3.4568, 1.9958, 11.501], [-3.4568, 1.9958, 11.501], [0.0, -3.9916, 11.501]], "fractional_sites": [["Sr", 0.1384, 0.1384, 0.1384], ["Sr", 0.8616, 0.8616, 0.8616], ["Sr", 0.2975, 0.2975, 0.2975], ["Sr", 0.7025, 0.7025, 0.7025], ["Sn", 0.5972, 0.1611, 0.5972], ["Sn", 0.5972, 0.5972, 0.1611], ["Sn", 0.1611, 0.5972, 0.5972], ["Sn", 0.4028, 0.8389, 0.4028], ["Sn", 0.8389, 0.4028, 0.4028], ["Sn", 0.4028, 0.4028, 0.8389], ["Sn", 0.2018, 0.7373, 0.2018], ["Sn", 0.2018, 0.2018, 0.7373], ["Sn", 0.7373, 0.2018, 0.2018], ["Sn", 0.7982, 0.2627, 0.7982], ["Sn", 0.2627, 0.7982, 0.7982], ["Sn", 0.7982, 0.7982, 0.2627]]}, "notes_on_the_results": {"doubts": ["In HSE06 the program warned of a possible lower state, with a gap or unpaired spins, though true metals can get that warning too. None was searched for."]}, "run_times": ["r²SCAN relaxation of the crystal, with a search for lower electronic states, in our DFT code (16 atoms): 248 s on 32 vCPUs (AMD EPYC).", "r²SCAN Fermi sheets at 295 K, with their orbits in a magnetic field, in our DFT code, in which at least one calculation stopped for want of memory: 222 s on 16 vCPUs (Intel Xeon).", "r²SCAN Fermi sheets at 295 K, with their orbits in a magnetic field, in our DFT code (16 atoms): 121 s on 16 vCPUs (Intel Xeon).", "r²SCAN Fermi sheets at 0 K, with their orbits in a magnetic field, in our DFT code, 2 runs (16 atoms): 89 to 153 s each on 16 vCPUs (AMD EPYC, Intel Xeon).", "PBEsol Fermi sheets at 295 K, with their orbits in a magnetic field, in our DFT code, in which at least one calculation stopped for want of memory: 113 s on 16 vCPUs (AMD EPYC).", "PBEsol Fermi sheets at 295 K, with their orbits in a magnetic field, in our DFT code (16 atoms): 193 s on 16 vCPUs (Intel Xeon).", "LAK Fermi sheets at 295 K, with their orbits in a magnetic field, in our DFT code, in which at least one calculation stopped for want of memory: 218 s on 16 vCPUs (Intel Xeon).", "LAK Fermi sheets at 295 K, with their orbits in a magnetic field, in our DFT code (16 atoms): 242 s on 16 vCPUs (Intel Xeon).", "HSE06 Fermi sheets at 295 K, with their orbits in a magnetic field, in our DFT code, in which at least one calculation stopped for want of memory: 275 s on 16 vCPUs (Intel Xeon).", "HSE06 Fermi sheets at 295 K, with their orbits in a magnetic field, in our DFT code (16 atoms): 181 s on 16 vCPUs (Intel Xeon).", "r²SCAN with spin–orbit coupling Fermi sheets at 295 K, with their orbits in a magnetic field, in our DFT code, in which at least one calculation stopped for want of memory: 782 s on 16 vCPUs (Intel Xeon).", "r²SCAN with spin–orbit coupling Fermi sheets at 295 K, with their orbits in a magnetic field, in our DFT code (16 atoms): 446 s on 16 vCPUs (Intel Xeon).", "r²SCAN Fermi sheets at 295 K, for the sum over their triangles, in our DFT code (16 atoms): 209 s on 16 vCPUs (Intel Xeon).", "PBEsol Fermi sheets at 295 K, for the sum over their triangles, in our DFT code, 2 runs (16 atoms): 87 to 1,142 s each on 16 vCPUs (AMD EPYC, Intel Xeon).", "LAK Fermi sheets at 295 K, for the sum over their triangles, in our DFT code (16 atoms): 90 s on 16 vCPUs (AMD EPYC).", "HSE06 Fermi sheets at 295 K, for the sum over their triangles, in our DFT code (16 atoms): 228 s on 16 vCPUs (AMD EPYC).", "r²SCAN with spin–orbit coupling Fermi sheets at 295 K, for the sum over their triangles, in our DFT code, in which at least one calculation stopped for want of memory, 2 runs: 266 to 302 s each on 16 vCPUs (AMD EPYC, Intel Xeon).", "r²SCAN with spin–orbit coupling Fermi sheets at 295 K, for the sum over their triangles, in our DFT code, 2 runs (16 atoms): 189 to 2,476 s each on 32 vCPUs (Intel Xeon)."]}